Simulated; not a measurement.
{"formula": "Y2WRu5B2", "space_group": "P4/mbm", "property": "electric field gradients and quadrupole couplings", "method": {"name": "r²SCAN", "program": "dft", "known_error": "In our tests on 74 crystals, 83 quadrupole couplings of various elements lay typically 10% from the measured ones, and within 25% four times in five, though small ones can be far off."}, "notes": ["The gradients are for atoms at rest. Vzz is the tensor's principal value of largest size. A coupling is the size of eQVzz/h, for the isotope's tabulated quadrupole moment Q (Stone, IAEA, INDC(NDS)-0833, 2021). A site's number counts its element's sites in the structure's order.", "Spin–orbit coupling is left out, which can move the gradients at and beside W. In our tests it moved some heavy elements' by next to nothing, and Bi's in Bi₂Se₃ by over half.", "We haven't compared a gradient at W with measurement, so the known error doesn't cover it."], "caution": "Some of these results are doubtful; see the notes after them.", "structure": {"cell": {"a": 9.588, "c": 3.089}, "sites": [["Y", "4g", 0.1753, 0.6753, 0], ["W", "2a", 0, 0, 0], ["Ru", "2c", 0, 0.5, 0.5], ["Ru", "8j", 0.0695, 0.2154, 0.5], ["B", "4g", 0.3801, 0.8801, 0]], "relaxed_in": "r²SCAN", "starting_structure": "a calculated one from the Alexandria database"}, "values": {"sites": {"Y": {"Vzz_1e21_V_per_m2": 11.5, "asymmetry": 0.4}, "W": {"Vzz_1e21_V_per_m2": -6.28, "asymmetry": 0.0}, "Ru1": {"Vzz_1e21_V_per_m2": -8.26, "asymmetry": 0.7, "isotope": "101Ru", "quadrupole_coupling_size_MHz": 91.9, "highest_NQR_line_MHz": 25.6}, "Ru2": {"Vzz_1e21_V_per_m2": -3.32, "asymmetry": 0.01, "isotope": "101Ru", "quadrupole_coupling_size_MHz": 36.9, "highest_NQR_line_MHz": 11.1}, "B": {"Vzz_1e21_V_per_m2": -0.1, "asymmetry": 0.48, "Vzz_axis": "at right angles to c", "isotope": "11B", "quadrupole_coupling_size_MHz": 0.1, "highest_NQR_line_MHz": 0.052}}}, "ground_state": {"method": "r²SCAN", "program": "dft", "energy_above_hull_meV_per_atom": 0, "magnetic_order": "none"}, "notes_on_the_results": {"notes": ["At B, a coarser mesh of k-points changes the gradient by 9%.", "By Löwdin's projections, B's p orbital along the axis of Vzz holds 0.86 electrons, and the two across it 0.84 each on average. These counts move charge from anions to cations, so they compare only between sites with like neighbours, and to about 0.03 electron. In our tests an imbalance of under 0.2 electron followed the gradient poorly.", "At Y, W, Ru1 and Ru2, a coarser mesh of k-points may change the gradient by up to a quarter, or by 0.04 × 10²¹ V/m² where it is small."]}, "run_times": {"this_property": ["r²SCAN single point with electric field gradients, 2 runs (20 atoms): 18 s (324 k-points) and 26 s (650 k-points) on 16 vCPUs (Intel Xeon).", "r²SCAN single point (20 atoms, 324 k-points): 16 s on 16 vCPUs (AMD EPYC).", "Together these used 16 vCPU-minutes."]}}